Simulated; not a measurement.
{"formula": "Sr3Ag2In7", "space_group": "R-3m", "property": "Bader charges", "method": {"name": "r²SCAN, with Bader's analysis of the density", "program": "our DFT code", "known_error": "In our tests on over 100 crystals, our DFT code's and VASP's mean charges of an element differed by 0.01 e in the median, and by about 0.3 e at most, in perchlorates, where our DFT code's match a calculation with all the electrons."}, "notes": ["Sites are numbered by element in the order of the structure's list, and are given only where an element's atoms differ by 0.05 e or more.", "A Bader charge is not an oxidation state: in a salt it's usually smaller, and in an alloy it also counts how the atoms share the space.", "Our own script averages the atoms' charges, and gives any maximum of the density on a bond between two like atoms of a non-metal or metalloid to those atoms.", "Electrons between the atoms, as in an electride, count as an atom's unless the density has a maximum there."], "structure": {"cell": {"a": 6.213, "c": 28.804}, "sites": [["Sr", "3a", 0, 0, 0], ["Sr", "6c", 0, 0, 0.1421], ["Ag", "6c", 0, 0, 0.3363], ["In", "3b", 0, 0, 0.5], ["In", "18h", 0.1626, 0.8374, 0.2543]], "relaxed_in": "r²SCAN", "starting_structure": "a calculated one from the Alexandria database"}, "values": {"mean_charges_e": {"Sr": 1.32, "Ag": -0.53, "In": -0.42}, "charges_of_unlike_sites_e": {"Sr1": 1.4, "Sr2": 1.29, "In1": -0.52, "In2": -0.4}, "mean_basin_volumes_Å3": {"Sr": 21.8, "Ag": 24.2, "In": 29.6}}, "ground_state": {"method": "r²SCAN", "program": "our DFT code", "energy_above_hull_meV_per_atom": 58, "magnetic_order": "none"}, "run_times": {"this_property": ["Our DFT code, r²SCAN single point with Bader charges (12 atoms, 320 k-points): 31 s on 4 vCPUs (AMD EPYC)."]}}